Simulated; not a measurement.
{"formula": "Ca3Ga2N4", "space_group": "C2/c", "property": "point defect", "of": {"defect": "N vacancy", "site": ["N", "8f", 0.1178, 0.325, 0.0185]}, "method": {"name": "DD-RSH-CAM supercell at one k-point, with the atoms held where r²SCAN left them after a search in PBEsol, and corrected for its size", "program": "VASP 6.6.1, with our DFT code for the band gap and the permittivities, and pydefect 0.10.1 for the correction", "known_error": "Seven anion vacancies' levels were 0.2 eV from measured ones on average."}, "notes": ["The remaining notes are on the crystal's structure and ground state.", "The gap in r²SCAN is typically 20 to 30% too narrow, by our tests."], "caution": "Some of these results are doubtful; see the notes after them.", "values": {"host_band_gap_eV": 3.54, "stable_charges": [3, 2, 1, -1], "further_charges_may_be_stable": true, "transition_levels": [{"charges": "+3/+2", "above_valence_band_eV": 0.47, "below_conduction_band_eV": 3.07}, {"charges": "+2/+1", "above_valence_band_eV": 0.85, "below_conduction_band_eV": 2.68}, {"charges": "+1/-1", "above_valence_band_eV": 2.94, "below_conduction_band_eV": 0.59}]}, "structure": {"cell": {"a": 10.628, "b": 8.321, "c": 5.553, "beta": 91.19}, "sites": [["Ca", "4e", 0, 0.1016, 0.25], ["Ca", "8f", 0.1163, 0.3647, 0.5449], ["Ga", "8f", 0.203, 0.1192, 0.9054], ["N", "8f", 0.1178, 0.325, 0.0185], ["N", "8f", 0.158, 0.0812, 0.568]], "relaxed_in": "r²SCAN", "starting_structure": "a measured one from the Crystallography Open Database"}, "ground_state": {"method": "r²SCAN", "program": "our DFT code", "energy_above_hull_meV_per_atom": 0, "magnetic_order": "none"}, "notes_on_the_results": {"notes": ["Charges from +3 to −3 were calculated, in a supercell of 72 atoms whose images lie 10.0 Å apart. There, at one mean-value k-point, away from Γ, VASP relaxed 18 defect structures with PBEsol, and then, with r²SCAN, the best at each charge that the defect held. A relaxation stops, often at its first step in the second functional, once it is predicted to gain under 4 meV more in the first or 8 meV in the second, and that gain is counted. One that runs out of steps may have up to 50 meV left. The size correction (after Kumagai and Oba) uses a static permittivity of 16 to 23 by axis. Of two sites it is on the one that is lowest at a charge of +3, by 0.02 eV in PBEsol. Its other charges were started only there, and on another site its levels may differ.", "VASP then ran DD-RSH-CAM on seven of the defect's structures and on the perfect cell, with the atoms held. Those are the states that were stable in r²SCAN or might become so, and the hybrid hasn't tested any other charge. The valence-band top is the perfect cell's highest level, moved by r²SCAN's step from its k-point to the true top, and the gap of 3.5 eV is DD-RSH-CAM's by our DFT code. DD-RSH-CAM's share of exact exchange falls from 100% at short range to 18% at long range, which is the inverse of the crystal's electronic permittivity, and is half way between at 0.3 Å.", "As the Fermi level rises through the gap, the defect's charge goes from +3 to +2, then +1, then −1. (+3/+2) lies 0.47 eV above the valence-band top and 3.07 eV below the conduction-band bottom. (+2/+1) lies 0.85 eV above the valence-band top and 2.68 eV below the conduction-band bottom. (+1/−1) lies 2.94 eV above the valence-band top and 0.59 eV below the conduction-band bottom. It takes more than one electron at once (negative U), and there the charge 0 lies 0.15 eV higher.", "Counting from the valence-band top, the study from r²SCAN's energies, in HSE06's gap of 3.2 eV, has (+3/+2) at 0.18 eV; (+2/+1) at 0.51 eV; (+1/−1) at 2.50 eV. That puts (+3/+2) 3.00 eV, (+2/+1) 2.67 eV and (+1/−1) 0.68 eV below HSE06's conduction-band bottom.", "At a charge of +3, its 2 nearest Ga (at first 2.00 to 2.04 Å away) move about 0.3 Å outwards. At a charge of +2, with one unpaired electron and 46% of the atoms' spin on three N, its 2 nearest Ga (at first 2.00 to 2.04 Å away) move about 0.15 Å outwards. At a charge of +1, its 2 nearest Ga (at first 2.00 to 2.04 Å away) move by under 0.05 Å on average. At a charge of −1, its 2 nearest Ga (at first 2.00 to 2.04 Å away) move by up to 0.2 Å outwards and 0.6 Å inwards.", "The study in r²SCAN has these doubts, which the hybrid hasn't tested. With the Fermi level at the conduction-band bottom, Ga on N's site and a distant vacancy of Ga together cost 1.2 eV less, so there this vacancy may turn into such a pair."]}, "run_times": {"this_property": ["Our DFT code, r²SCAN DFPT permittivity and Born charges with their ground state (18 atoms, 72 k-points, further k-points of its own for the field's response): 46 s on 16 vCPUs (AMD EPYC).", "Our DFT code, RPA@r²SCAN dielectric matrix at one q-point with its ground state (18 atoms, 2 k-points, 1,024 empty bands, 150 eV screening cutoff): 24 s on 16 vCPUs (AMD EPYC).", "Our DFT code, DD-RSH-CAM single point (18 atoms, 36 k-points): 80 s on 16 vCPUs (AMD EPYC).", "Our DFT code, r²SCAN single point (18 atoms, 36 k-points): 9 s on 4 vCPUs (AMD EPYC).", "Our DFT code, HSE06 single point (18 atoms, 36 k-points): 60 s on 16 vCPUs (AMD EPYC).", "Our DFT code, r²SCAN single point with band energies (18 atoms, 90 k-points, bands at 4 k-points): 18 s on 4 vCPUs (AMD EPYC).", "Our DFT code, r²SCAN DFPT Γ-point phonons, permittivity and Born charges with their ground state (18 atoms, 72 k-points, further k-points of its own for the field's response): 47 s on 16 vCPUs (AMD EPYC).", "pydefect, finite-size charge corrections, 27 runs: 2 to 4 s each on 4 vCPUs, summing to 62 s.", "Its runs, timed or not, include those on the perfect crystal, and the semilocal search for the defect's structures."]}}